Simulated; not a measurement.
{"formula": "SrAl2GeO6", "space_group": "C2/c", "property": "point defect", "of": {"defect": "Al on Ge's site"}, "method": {"name": "HSE06 supercell at one k-point, with the atoms held where r²SCAN left them after a search in PBEsol, and corrected for its size", "program": "VASP 6.6.1, with our DFT code for the band gap and the permittivities, and pydefect 0.10.1 for the correction", "known_error": "This sort of defect wasn't checked systematically, but donors' levels deeper than 0.1 eV were 0.3 eV from measured ones on average, and anion vacancies' 0.5 eV; it binds localised holes less deeply than our study in r²SCAN, by up to 2 eV in the widest gaps."}, "notes": ["Charges from +1 to −1 were calculated, in a supercell of 80 atoms whose images lie 10.2 Å apart. There, at one mean-value k-point, away from Γ, VASP relaxed eight defect structures with PBEsol, and then, with r²SCAN, the best at each charge that the defect held. A relaxation stops, often at its first step in the second functional, once it is predicted to gain under 4 meV more in the first or 8 meV in the second, and that gain is counted. One that runs out of steps may have up to 50 meV left. The size correction (after Kumagai and Oba) uses a static permittivity of 6.3 to 8.3 by axis.", "Only the nearest neighbours are listed, so longer bonds may be left out.", "The remaining notes are on the crystal's structure and ground state.", "The gap in r²SCAN is typically 20 to 30% too narrow, by our tests."], "caution": "Some of these results are doubtful; see the notes after them.", "structure": {"cell": {"a": 9.625, "b": 10.931, "c": 5.618, "beta": 110.07}, "sites": [["Sr", "4e", 0, 0.1542, 0.25], ["Al", "8f", 0.2362, 0.08, 0.8419], ["Ge", "4e", 0, 0.6947, 0.25], ["O", "8f", 0.0779, 0.3739, 0.0439], ["O", "8f", 0.1354, 0.2117, 0.698], ["O", "8f", 0.179, 0.0229, 0.0849]], "relaxed_in": "r²SCAN", "starting_structure": "a calculated one from the Alexandria database"}, "values": {"host_band_gap_eV": 5.61, "stable_charges": [0, -1], "further_charges_may_be_stable": true, "transition_levels": [{"charges": "0/-1", "above_valence_band_eV": 1.24, "below_conduction_band_eV": 4.38}]}, "ground_state": {"method": "r²SCAN", "program": "our DFT code", "energy_above_hull_meV_per_atom": 60, "magnetic_order": "none"}, "notes_on_the_results": {"notes": ["VASP then ran HSE06 on two of the defect's structures and on the perfect cell, with the atoms held. Those are the states that were stable in r²SCAN or might become so, and the hybrid hasn't tested any other charge. The valence-band top is the perfect cell's highest level, moved by r²SCAN's step from its k-point to the true top, and the gap of 5.6 eV is HSE06's by our DFT code.", "As the Fermi level rises through the gap, the defect's charge goes from 0 to −1. (0/−1) lies 1.24 eV above the valence-band top and 4.38 eV below the conduction-band bottom. No positive state was found to be stable in the gap (but no starting structure put a second hole into the first one's distortion).", "Counting from the valence-band top, the study from r²SCAN's energies, in the same gap, has (0/−1) at 2.15 eV. That study's energy at a charge of 0 isn't plain r²SCAN's, whose self-interaction tends to spread a carrier. The trapped hole's energy is taken from its orbital, as calculated in the same structure without that carrier.", "At a charge of −1, it has 4 O at 1.73 to 1.76 Å, where Ge had 4 O at 1.73 to 1.76 Å. At a charge of 0, with one unpaired electron and 91% of the atoms' spin on two O, it has 4 O at 1.70 to 1.77 Å, where Ge had 4 O at 1.73 to 1.76 Å.", "With self-interaction taken out, the study in r²SCAN traps a hole 2.15 eV from the valence-band top, at a charge of 0. Methods can differ by half an eV or more on such a carrier, even on one structure.", "At a charge of +1 at least one starting structure didn't settle, or rearranged the whole cell, and is left out.", "HSE06 often makes so wide a gap too narrow, by a few tenths of an eV or, in the widest, by over 2 eV, so levels may lie further from one edge or both than is given, and one just inside the true gap may be missed."]}, "run_times": {"this_property": ["Our DFT code, r²SCAN single point (20 atoms, 36 k-points): 25 s on 4 vCPUs (Intel Xeon).", "Our DFT code, HSE06 single point (20 atoms, 24 k-points): 62 s on 16 vCPUs (Intel Xeon).", "Our DFT code, r²SCAN single point with band energies (20 atoms, 75 k-points, bands at 4 k-points): 32 s on 4 vCPUs (Intel Xeon).", "Our DFT code, r²SCAN DFPT Γ-point phonons, permittivity and Born charges with their ground state (20 atoms, 36 k-points, further k-points of its own for the field's response): 82 s on 16 vCPUs (Intel Xeon).", "pydefect, finite-size charge corrections, 14 runs: 2 to 3 s each on 4 vCPUs (AMD EPYC), summing to 34 s.", "Its runs, timed or not, include those on the perfect crystal, and the semilocal search for the defect's structures."]}}